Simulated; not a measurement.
{"material": "amorphous SiO₂/largely crystalline HfO₂ with an oxide layer of 75% Lu and 25% Be", "family": "dipole layers between amorphous silica and largely crystalline hafnia", "design": {"dopant": "Lu", "codopant": "Be", "share": 25}, "added_cations_1e14_per_cm2": {"Be": 1.81, "Lu": 5.44}, "method": "Learned potentials made this structure. NEP89 quenched the two films, and PET-MAD relaxed them, and then, with every mass set to 25 u, melted the middle of the stack at 5000 K, held it at 3200 K for 4.5 ps, cooled it to 1400 K in 9 ps and then to 100 K, and relaxed it. r²SCAN at 500 eV (PAW, Γ point, dipole correction) then relaxed it for up to 12 steps, towards 0.12 eV/Å. Atoms tagged 0 stayed where the potentials put them, and those tagged 2 moved as one body. The undoped stacks' and crystalline oxides' values were calculated beforehand in the DFT code, with the same PAW files. A threshold shift is the vacuum step of a blank, which is the same stack with a layer of HfO₂, less this stack's.", "check_against_measurements": "This method missed its check: for six elements, differences between mean shifts were 0.32 V off, where 0.25 was allowed and predicting no change gives 0.44. That supports a large change's direction, and not its size. The other quantities are unchecked. No measured shift was compared for Be. No measured shift was compared for Lu.", "limits": "There is no silicon channel, gate metal or fixed charge, and the layer was put at the interface by hand. The potentials have no explicit long-range electrostatics. PET-MAD's energies favour large dipoles more than r²SCAN's do, so it probably exaggerates differences between layers. The slab's free faces can set its gap. The melt's height is fixed by an assumed volume for each oxide, which the added thickness mostly repeats.", "note": "This is one small glass. Its step scatters from glass to glass by 0.6 to 1.2 V, depending on the layer, so only the mean of many is a prediction. A state's shares are as the DFT code divides it among the atoms, and another division would give other shares.", "zero_of_the_shifts": "The blank only adds HfO₂ to HfO₂, which should shift nothing, yet its vacuum step lies 0.26 ± 0.05 V from that of the stack with no layer, for an unknown cause. So the zero of these shifts is unsure by about that much, and those from the blank were mostly more negative than the measured ones. This layer's mean shift is negative from the blank and positive from the stack with no layer, so the calculation doesn't show which way it moves a threshold.", "threshold_shift_of_all_cells_V": {"mean": -0.246, "standard_error": 0.077, "cells": 128, "mean_from_the_stack_with_no_layer": 0.019}, "r2SCAN": {"vacuum_step_hafnia_less_silica_eV": -0.745, "slab_gap_eV": 4.339, "highest_filled_state_shares": {"O": 0.95, "Si": 0.0, "Hf": 0.05, "Lu": 0.0, "Be": 0.0}, "lowest_empty_state_shares": {"O": 0.59, "Si": 0.08, "Hf": 0.25, "Lu": 0.07, "Be": 0.0}, "threshold_shift_V": -0.957, "largest_force_left_eV_per_angstrom": 0.543, "dopants": {"Be": {"effective_coordination_number": 3.33, "oxygen_bond_angstrom": 1.602, "share_of_its_oxygens_on_Si": 0.43, "share_of_its_oxygens_on_Hf": 0.71}, "Lu": {"effective_coordination_number": 5.07, "oxygen_bond_angstrom": 2.195, "share_of_its_oxygens_on_Si": 0.5, "share_of_its_oxygens_on_Hf": 0.68}}, "Si_O_Si_bridges": 38, "oxygens_on_one_Si": 20, "O_O_bonds": 0}, "structure_from_the_learned_potentials": {"cell_angstrom": [10.5, 10.5, 28.0], "elements": "O O O O O Si Si Si Si O Si Si O O O O O O O O Si Si O O Si Si O O O O Si O O Si Si O O Si O O Si Si Si Si O Si O O O O O O Si Si O O O Si O O O O O Si O O O O O Si O O Hf O Hf Hf Hf Hf O O O O O O O O O O O Hf O O O O O O O O O O O O O O Hf Hf Hf O O O O O Hf Hf Hf O O O O O Hf Hf Hf Hf Hf Hf O Hf O Hf Hf O O O O O Hf Hf O O Hf O O O Lu O Lu Lu Be Lu O O O O O Lu Be Lu O O O O O", "tags": "0110100111100100111001010110001111000011111110111000011100000000001110012211112111212112212221211212122112122121212112121221222211221111212221121111111111111111111", "positions_angstrom": [[1.5, 6.109, 8.352], [8.009, 1.841, 11.858], [8.981, 10.189, 13.113], [9.453, 1.032, 5.025], [0.603, 7.412, 10.213], [4.208, 8.184, 6.03], [9.647, 2.476, 5.82], [1.317, 8.41, 11.202], [0.675, 0.638, 10.124], [4.073, 9.382, 10.499], [7.06, 4.484, 9.313], [3.072, 6.487, 8.218], [7.533, 4.379, 7.721], [9.957, 3.805, 12.193], [8.498, 3.562, 5.406], [2.8, 2.696, 7.344], [1.842, 1.526, 9.436], [2.004, 2.856, 15.324], [7.934, 8.619, 10.654], [9.347, 2.106, 7.383], [7.524, 4.675, 6.135], [8.414, 3.403, 11.837], [7.769, 8.031, 7.464], [1.361, 1.239, 17.194], [6.704, 9.218, 7.494], [0.08, 6.813, 8.759], [0.617, 8.859, 12.626], [3.265, 4.152, 5.26], [8.193, 6.123, 5.75], [9.105, 8.671, 5.224], [3.928, 3.37, 12.567], [4.003, 2.893, 18.948], [9.64, 0.609, 9.481], [7.675, 0.898, 15.842], [9.963, 10.041, 5.536], [0.976, 9.902, 5.017], [5.645, 8.907, 6.308], [2.952, 1.328, 8.209], [6.004, 0.796, 10.456], [4.066, 2.58, 11.201], [8.06, 6.968, 10.52], [4.049, 7.781, 10.927], [0.046, 10.36, 12.982], [5.568, 9.42, 14.378], [9.165, 6.391, 9.407], [2.338, 2.895, 5.787], [7.472, 2.074, 14.816], [3.674, 6.8, 9.693], [6.82, 6.041, 9.885], [3.351, 7.867, 7.383], [0.69, 3.065, 5.655], [9.98, 10.101, 7.158], [4.397, 5.188, 5.898], [5.07, 10.268, 9.616], [5.906, 9.127, 8.868], [8.319, 6.53, 12.1], [5.934, 4.643, 5.695], [2.359, 10.478, 5.632], [3.961, 5.355, 7.466], [3.424, 9.337, 5.21], [2.252, 0.192, 7.264], [2.692, 1.472, 5.037], [4.458, 0.77, 8.472], [8.807, 7.499, 6.357], [10.143, 7.243, 7.22], [4.354, 6.725, 5.283], [1.369, 9.701, 10.242], [8.224, 3.937, 10.32], [5.824, 3.506, 9.513], [9.003, 0.622, 7.94], [7.481, 0.161, 7.51], [0.415, 0.981, 11.737], [3.896, 4.949, 22.554], [5.046, 3.198, 22.979], [6.047, 3.424, 14.442], [8.174, 1.584, 18.929], [8.252, 6.879, 17.125], [0.154, 2.751, 16.427], [10.295, 3.208, 22.983], [9.441, 2.941, 18.066], [3.99, 0.484, 17.634], [1.29, 3.149, 19.35], [2.603, 3.205, 22.93], [7.023, 1.146, 17.326], [5.366, 4.949, 21.165], [6.615, 8.065, 17.157], [8.44, 6.246, 15.326], [5.365, 8.451, 21.163], [10.292, 10.206, 22.978], [5.083, 6.745, 16.433], [7.85, 10.205, 22.928], [7.892, 8.455, 20.971], [5.366, 1.452, 21.16], [4.418, 2.302, 13.79], [2.601, 10.202, 22.926], [9.505, 8.358, 17.206], [6.899, 3.343, 19.258], [2.645, 1.457, 20.971], [0.954, 0.446, 14.168], [2.643, 8.456, 20.966], [6.137, 9.964, 12.985], [5.043, 10.201, 22.976], [5.04, 6.699, 22.978], [6.536, 10.184, 15.554], [5.694, 9.846, 17.729], [1.231, 10.207, 21.453], [2.598, 1.543, 18.866], [7.894, 4.953, 20.973], [10.291, 6.704, 22.979], [4.274, 8.211, 17.983], [7.849, 6.708, 22.929], [6.533, 5.584, 18.097], [6.484, 3.201, 21.453], [10.499, 10.034, 17.441], [1.234, 3.208, 21.455], [5.099, 2.793, 16.219], [6.536, 10.342, 19.366], [7.895, 1.457, 20.972], [5.807, 7.84, 14.617], [7.853, 3.205, 22.93], [0.363, 4.884, 18.809], [3.893, 8.45, 22.551], [9.144, 8.454, 22.556], [5.223, 3.897, 17.867], [6.48, 6.701, 21.454], [9.147, 4.954, 22.557], [2.599, 6.706, 22.922], [3.899, 1.451, 22.554], [1.332, 6.656, 19.21], [7.536, 10.386, 11.705], [6.482, 10.202, 21.453], [0.115, 8.456, 21.166], [8.996, 5.576, 18.601], [5.911, 5.245, 15.285], [5.038, 4.522, 12.883], [0.86, 4.643, 16.945], [9.147, 1.456, 22.558], [2.43, 8.304, 18.665], [0.117, 1.46, 21.167], [2.644, 4.951, 20.969], [1.229, 6.705, 21.45], [3.431, 6.939, 15.309], [1.63, 10.089, 19.229], [0.115, 4.955, 21.164], [0.873, 2.67, 13.284], [0.939, 6.445, 14.425], [9.59, 5.509, 13.736], [2.028, 8.288, 14.693], [5.338, 2.383, 10.366], [6.362, 6.269, 13.161], [10.077, 3.56, 14.743], [7.571, 4.182, 13.077], [9.294, 0.728, 16.15], [1.644, 8.775, 16.859], [4.025, 9.837, 14.754], [3.499, 1.362, 15.597], [7.629, 4.837, 19.13], [2.319, 5.076, 15.34], [2.477, 3.967, 12.97], [2.675, 7.824, 11.859], [9.473, 0.14, 18.953], [5.263, 7.359, 11.819], [3.9, 5.243, 17.187]]}, "structure_after_r2SCAN": {"cell_angstrom": [10.5, 10.5, 28.0], "elements": "O O O O O Si Si Si Si O Si Si O O O O O O O O Si Si O O Si Si O O O O Si O O Si Si O O Si O O Si Si Si Si O Si O O O O O O Si Si O O O Si O O O O O Si O O O O O Si O O Hf O Hf Hf Hf Hf O O O O O O O O O O O Hf O O O O O O O O O O O O O O Hf Hf Hf O O O O O Hf Hf Hf O O O O O Hf Hf Hf Hf Hf Hf O Hf O Hf Hf O O O O O Hf Hf O O Hf O O O Lu O Lu Lu Be Lu O O O O O Lu Be Lu O O O O O", "tags": "0110100111100100111001010110001111000011111110111000011100000000001110012211112111212112212221211212122112122121212112121221222211221111212221121111111111111111111", "positions_angstrom": [[1.5, 6.109, 8.352], [8.183, 1.654, 11.745], [8.951, 9.901, 12.928], [9.453, 1.032, 5.025], [0.51, 7.453, 10.212], [4.208, 8.184, 6.03], [9.647, 2.476, 5.82], [1.33, 8.411, 11.179], [0.698, 0.548, 10.039], [4.119, 9.329, 10.533], [7.065, 4.377, 9.292], [3.072, 6.487, 8.218], [7.533, 4.379, 7.721], [10.251, 3.59, 11.795], [8.498, 3.562, 5.406], [2.8, 2.696, 7.344], [1.815, 1.519, 9.407], [2.466, 2.304, 15.023], [8.047, 8.466, 10.446], [9.347, 2.106, 7.383], [7.524, 4.675, 6.135], [8.68, 3.188, 11.648], [7.769, 8.031, 7.464], [1.526, 0.642, 16.89], [6.704, 9.218, 7.494], [0.085, 6.784, 8.743], [0.785, 8.948, 12.651], [3.265, 4.152, 5.26], [8.193, 6.123, 5.75], [9.105, 8.671, 5.224], [4.33, 3.063, 12.442], [4.11, 2.358, 18.543], [9.638, 0.52, 9.464], [7.927, 0.302, 15.564], [9.963, 10.041, 5.536], [0.976, 9.902, 5.017], [5.645, 8.907, 6.308], [2.952, 1.328, 8.209], [6.1, 0.732, 10.326], [4.102, 2.293, 11.07], [8.169, 6.825, 10.437], [4.075, 7.711, 10.919], [-0.044, 10.349, 12.92], [5.697, 9.039, 14.008], [9.224, 6.189, 9.329], [2.338, 2.895, 5.787], [8.008, 1.681, 14.755], [3.687, 6.772, 9.671], [6.868, 5.907, 9.932], [3.351, 7.867, 7.383], [0.69, 3.065, 5.655], [9.98, 10.101, 7.158], [4.397, 5.188, 5.898], [5.066, 10.219, 9.598], [5.881, 9.071, 8.846], [8.482, 6.409, 11.993], [5.934, 4.643, 5.695], [2.359, 10.478, 5.632], [3.961, 5.355, 7.466], [3.424, 9.337, 5.21], [2.252, 0.192, 7.264], [2.692, 1.472, 5.037], [4.458, 0.77, 8.472], [8.807, 7.499, 6.357], [10.143, 7.243, 7.22], [4.354, 6.725, 5.283], [1.467, 9.648, 10.147], [8.248, 3.744, 10.202], [5.806, 3.42, 9.41], [9.003, 0.622, 7.94], [7.481, 0.161, 7.51], [0.424, 0.846, 11.63], [4.095, 4.279, 22.239], [5.245, 2.528, 22.664], [6.571, 3.052, 14.242], [8.457, 1.018, 18.601], [8.48, 6.311, 17.089], [0.476, 2.094, 15.872], [10.495, 2.537, 22.668], [9.671, 2.171, 17.474], [4.238, -0.045, 17.33], [1.423, 2.454, 19.063], [2.803, 2.535, 22.614], [7.307, 0.472, 17.07], [5.565, 4.279, 20.85], [6.887, 7.566, 16.847], [8.806, 5.825, 15.28], [5.564, 7.781, 20.847], [10.491, 9.536, 22.663], [5.313, 6.305, 16.115], [8.049, 9.535, 22.613], [8.091, 7.784, 20.656], [5.566, 0.782, 20.845], [4.926, 1.969, 13.573], [2.8, 9.532, 22.61], [9.866, 7.603, 17.413], [7.13, 2.717, 18.953], [2.844, 0.787, 20.655], [0.594, 0.755, 14.062], [2.842, 7.786, 20.651], [6.213, 9.642, 12.616], [5.242, 9.531, 22.66], [5.24, 6.029, 22.662], [6.581, 9.874, 15.161], [5.92, 9.288, 17.439], [1.43, 9.537, 21.137], [2.768, 0.92, 18.528], [8.093, 4.283, 20.658], [10.491, 6.034, 22.664], [4.478, 7.665, 17.65], [8.048, 6.038, 22.613], [6.773, 5.113, 18.098], [6.683, 2.531, 21.138], [10.692, 9.379, 17.24], [1.433, 2.538, 21.139], [5.625, 2.408, 16.024], [6.706, 9.673, 19.09], [8.095, 0.787, 20.657], [6.035, 7.506, 14.346], [8.052, 2.535, 22.615], [0.655, 4.226, 18.471], [4.093, 7.78, 22.236], [9.343, 7.784, 22.241], [5.447, 3.442, 17.705], [6.679, 6.031, 21.139], [9.346, 4.284, 22.242], [2.798, 6.036, 22.606], [4.098, 0.781, 22.239], [1.596, 5.99, 18.892], [7.631, 10.216, 11.451], [6.681, 9.532, 21.138], [0.314, 7.786, 20.851], [9.255, 4.792, 18.334], [6.257, 4.882, 14.979], [5.593, 4.057, 12.508], [1.224, 3.927, 16.672], [9.346, 0.786, 22.242], [2.634, 7.662, 18.351], [0.316, 0.79, 20.851], [2.844, 4.281, 20.653], [1.428, 6.035, 21.135], [3.724, 6.443, 14.945], [1.84, 9.442, 18.92], [0.314, 4.285, 20.849], [1.275, 2.573, 12.828], [1.224, 6.113, 14.135], [9.857, 5.281, 13.596], [2.34, 7.852, 14.421], [5.376, 2.24, 10.194], [6.534, 5.95, 12.9], [10.698, 3.431, 14.381], [8.043, 3.948, 12.996], [9.414, -0.344, 15.818], [1.872, 8.189, 16.551], [4.148, 9.442, 14.367], [4.037, 0.997, 15.354], [7.883, 4.218, 18.954], [2.527, 4.596, 15.061], [2.997, 3.83, 12.968], [2.67, 7.749, 11.808], [9.697, -0.446, 18.733], [5.233, 7.165, 11.803], [4.196, 4.774, 16.864]]}, "run_times": ["melt and quench of 2 cells with the learned potential PET-MAD, 64 runs (163 atoms): 2,660 to 5,688 s each on 4 vCPUs (AMD EPYC, Intel Xeon).", "r²SCAN relaxation, 128 runs (163 atoms): 134 to 571 s each on 16 vCPUs (AMD EPYC, Intel Xeon).", "HSE06 single point, 4 runs (163 atoms): 427 to 854 s each on 16 vCPUs (AMD EPYC, Intel Xeon)."]}